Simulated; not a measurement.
{"molecule": "TiH(vinyl)3", "what": "The cross section and rate for the ionisation of hydridotrivinyltitanium by electrons, with its polarisability, in the gas", "formula": "C6H10Ti", "ligands": {"vinyl": "vinyl"}, "about": "Each species is calculated as one molecule in vacuum, in its lowest form found. Molecules are chosen to fill series, and some have never been made.", "note": "TiH(vinyl)3 has 3 further Ti–C contacts at a bonding distance (2.35 Å) and 3 further Ti–H contacts at a bonding distance (2.07 Å).", "series": ["The ions of MH(vinyl)3, in the gas", "The ions of TiHX3, in the gas", "The ions of TiH₄₋ₙ(vinyl)ₙ, in the gas"], "method": {"structure": "The lowest form found of the neutral, a singlet, from starts that the learned potential OrbMol-v2 proposed. It was relaxed in ωB97X-D3(BJ), in PySCF.", "cross_section": "The binary-encounter-Bethe (BEB) model of Kim and Rudd (Phys. Rev. A 50, 3954), a formula with no fitted constant, on the binding and kinetic energies of Hartree–Fock orbitals from PySCF 2.15.1. Those are in def2-TZVP. The level with the largest share (96%) of the orbital that ωB97X-D3(BJ)'s ion lacks is moved to ωB97M-V's vertical ionisation energy, as is any that lies above that, and the others keep Hartree–Fock's energies, which are often too deep. The rates depend strongly on those levels, so they're rougher than the peak. It's the total over all the ions that a collision gives, but leaves out excitation followed by autoionisation. Orbitals of like energies are listed together. Atoms beyond Ne have that basis uncontracted, and SBKJC core potentials, after Huo and Kim (Chem. Phys. Lett. 319, 576). Ionisation from those cores is left out.", "on_G₀W₀'s_levels": "The same sum, on ωB97X-D3(BJ)'s orbitals in that basis, with their binding energies from PySCF's G₀W₀ (density-fitted, by analytic continuation), and with no level moved. Each estimates a band of the photoelectron spectrum, without spin–orbit coupling, though beyond about 20 eV a real band often breaks up into satellites. Levels that DFT puts deeper than 40 eV only keep DFT's energies, and are marked so. A level's make-up is Löwdin's, in the free atoms' orbitals.", "dipole_and_polarisability": "ωB97M-V without its VV10 term, in PySCF, with all electrons in x2c-TZVPPall and diffuse functions. The polarisability is the electronic part alone, from the dipole in small static fields."}, "checks_against_measurements": ["On 1 measured peak cross section of a transition metal's compound, BEB on Hartree–Fock's levels is off by 0.30 Å² (2.0%), but that is too few to judge. BEB on G₀W₀'s levels is off by 9.7%.", "The rates, and the cross sections away from the peak, aren't checked.", "On 23 measured first photoelectron bands of transition metals' compounds (mostly closed shells), G₀W₀ is off by a mean of 0.25 eV (2.6%) and at most 0.7 eV, which passes the limit of 5% that was set beforehand. Their deeper levels aren't checked.", "On 16 measured polarisabilities (of hydrides, halides, three metallocenes and OsO4), ωB97M-V is off by a mean of 0.31 Å³ (3.6%), which passes the limit of 6% that was set beforehand, as do its trends. It had no case like this one, so this counts as unchecked."], "vertical_ionisation_energy_eV": {"ωB97M-V": 9.22, "PBE0-D3(BJ)": 9.01, "r²SCAN-D4": 8.77, "B2GP-PLYP-D3(BJ)": 9.08, "CCSD(T)": 9.21}, "Hartree–Fock_orbitals_[binding_eV,kinetic_eV,electrons]": [[9.9, 27.7, 2], [10.3, 28.6, 2, "moved to the ionisation energy"], [10.5, 45.8, 4], [11.0, 29.9, 2], [11.3, 27.2, 4], [15.3, 31.4, 4], [16.1, 30.1, 2], [17.4, 29.2, 4], [17.7, 25.9, 2], [21.0, 33.3, 6], [28.2, 41.5, 6], [51.0, 65.8, 6], [81.3, 37.4, 2], [305.6, 435.9, 12]], "BEB_cross_section_Å²": {"10 eV": 0.147, "12 eV": 1.33, "15 eV": 3.75, "20 eV": 7.67, "30 eV": 13.4, "50 eV": 17.9, "70 eV": 18.8, "100 eV": 18.2, "200 eV": 14.3, "500 eV": 8.37, "1000 eV": 5.07}, "its_peak": {"eV": 72, "Å²": 18.8}, "BEB_rate_coefficient_for_Maxwellian_electrons_m³_per_s": {"kT = 2 eV": {"value": 6.5e-16, "with_the_methods'_highest_and_lowest_ionisation_energies": [6.5e-16, 7.2e-16]}, "kT = 3 eV": {"value": 4.9e-15, "with_the_methods'_highest_and_lowest_ionisation_energies": [4.9e-15, 5.2e-15]}, "kT = 5 eV": {"value": 2.9e-14, "with_the_methods'_highest_and_lowest_ionisation_energies": [2.9e-14, 3e-14]}, "kT = 10 eV": {"value": 1.4e-13, "with_the_methods'_highest_and_lowest_ionisation_energies": [1.4e-13, 1.4e-13]}}, "on_G₀W₀'s_levels": {"G₀W₀_levels_[binding_eV,kinetic_eV,electrons,make-up]": [[9.3, 52.1, 4, "49% C 2p, 37% Ti 3d"], [9.4, 33.0, 2, "46% H 1s, 23% C 2p"], [9.8, 29.9, 4, "78% C 2p"], [11.0, 28.0, 4, "88% C 2p"], [14.0, 32.0, 4, "58% C 2p, 36% H 1s"], [14.6, 30.7, 2, "55% C 2p, 31% H 1s"], [15.8, 30.0, 4, "66% C 2p, 27% H 1s"], [16.1, 26.5, 2, "63% C 2p, 28% H 1s"], [18.7, 34.7, 4, "32% C 2p, 31% H 1s"], [18.8, 33.6, 2, "33% H 1s, 32% C 2p"], [24.2, 42.4, 6, "63% C 2s"], [43.6, 64.7, 6, "97% Ti 3p", "DFT's"], [68.8, 36.8, 2, "94% Ti 3s", "DFT's"], [279.7, 435.4, 12, "99% C 1s", "DFT's"]], "BEB_cross_section_Å²": {"10 eV": 0.306, "12 eV": 1.92, "15 eV": 4.6, "20 eV": 9.22, "30 eV": 15.6, "50 eV": 20.4, "70 eV": 21.2, "100 eV": 20.4, "200 eV": 16.0, "500 eV": 9.29, "1000 eV": 5.61}, "its_peak": {"eV": 70, "Å²": 21.2}, "BEB_rate_coefficient_for_Maxwellian_electrons_m³_per_s": {"kT = 2 eV": 8.7e-16, "kT = 3 eV": 6.2e-15, "kT = 5 eV": 3.5e-14, "kT = 10 eV": 1.6e-13}, "agreement": "Its first level, at 9.30 eV, is 1% above ωB97M-V's vertical ionisation energy. Its peak is 13% above that on Hartree–Fock's levels, and its rate at kT = 3 eV is 27% above theirs."}, "in_ωB97M-V": {"dipole_moment_D": 0.27, "mean_polarisability_Å³": 16.5}, "atoms_in_ωB97X-D3(BJ)_Å": "Ti 0.000 0.000 0.000; H 1.045 -0.613 1.264; C 1.724 1.516 -0.521; C 0.579 1.504 -1.203; H 2.601 2.160 -0.653; H 1.881 0.787 0.328; H 0.334 2.165 -2.036; C 0.034 -2.170 -0.911; C -0.651 -1.184 -1.489; H 0.615 -1.971 0.038; H 0.136 -3.217 -1.222; H -1.241 -1.278 -2.403; C -1.544 0.523 1.699; C -1.805 0.782 0.417; H -0.563 0.043 1.987; H -2.165 0.711 2.583; H -2.721 1.243 0.041", "run_times": ["ωB97X-D3(BJ) relaxations of a neutral species, with its vibrations, and its single points in four functionals and with spin–orbit coupling, and its ions at that structure, its Hartree–Fock orbitals and its dipole in small fields, in PySCF (17 atoms): 617 s on 8 vCPUs (AMD EPYC).", "ωB97X-D3(BJ) single points of a neutral and its cation, with the neutral's Hartree–Fock orbitals and G0W0 levels, in PySCF (17 atoms): 115 s on 8 vCPUs (AMD EPYC)."]}